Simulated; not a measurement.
{"formula": "KMnP4O12", "space_group": "C2/m", "property": "altermagnetism and spin splitting", "method": {"name": "r²SCAN+U (U = 1.7 eV on Mn)", "program": "dft", "known_error": "Its classing of a given order agreed with a second analysis for all 137 antiferromagnets in our tests, so it is as sure as the calculated order and structure."}, "notes": ["In the calculated order, spins are opposed in all of the Mn–Mn pairs at 5.27 Å and in none at 6.15 Å. The real crystal's pattern can be another.", "The remaining notes are on the crystal's structure and ground state.", "In our tests on oxides, the gap in r²SCAN with a U missed measured ones by 0.5 eV on average, and was about as often too wide as too narrow.", "r²SCAN+U can choose the wrong magnetic order, or give one to a crystal that really has none."], "structure": {"cell": {"a": 16.598, "b": 12.298, "c": 5.267, "beta": 101.58}, "sites": [["K", "4i", 0.0964, 0, 0.7293], ["Mn", "4e", 0.25, 0.25, 0], ["P", "8j", 0.0763, 0.2211, 0.1735], ["P", "8j", 0.1875, 0.3807, 0.4854], ["O", "4g", 0, 0.2843, 0], ["O", "4i", 0.3481, 0, 0.5778], ["O", "8j", 0.0499, 0.1224, 0.2896], ["O", "8j", 0.106, 0.3132, 0.3858], ["O", "8j", 0.14, 0.2075, 0.0058], ["O", "8j", 0.2093, 0.3714, 0.7757], ["O", "8j", 0.2476, 0.1447, 0.6639]], "relaxed_in": "r²SCAN+U (U = 1.7 eV on Mn)", "starting_structure": "a calculated one from the Materials Cloud three-dimensional crystals database, as copied in the data set Massive Atomic Diversity"}, "values": {"is_altermagnet": false, "largest_spin_moment_within_a_sphere_μB": 3.35, "best_other_order_less_best_altermagnet_meV_per_magnetic_atom": -2.6}, "ground_state": {"method": "r²SCAN+U", "program": "dft", "energy_above_hull_meV_per_atom": 0, "magnetic_order": "antiferromagnetic"}, "notes_on_the_results": {"notes": ["It isn't an altermagnet, since a translation takes one spin's atoms to the other's, which makes the two spins' bands the same at every k-point. Of the orders that were searched, the best altermagnet lies 2.6 meV per Mn higher. That compares the best order of each sort on the structure and k-points of the search's rougher runs, and so leaves out what each gains by relaxing."]}}